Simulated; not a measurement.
{"formula": "Ag2BiO3", "space_group": "Pnn2", "property": "point defect", "of": {"defect": "interstitial H"}, "method": {"name": "DD-RSH-CAM supercell at one k-point, with the atoms held where r²SCAN left them after a search in PBEsol, and corrected for its size", "program": "VASP 6.6.1, with our DFT code for the band gap and the permittivities, and pydefect 0.10.1 for the correction", "known_error": "Hydrogen's levels were 0.13 eV from measured ones on average in eight semiconductors."}, "notes": ["Charges from +1 to −1 were calculated, in a supercell of 96 atoms whose images lie 12.1 Å apart. There, at one mean-value k-point, away from Γ, VASP relaxed 13 defect structures with PBEsol, and then, with r²SCAN, the best at each charge that the defect held. A relaxation stops, often at its first step in the second functional, once it is predicted to gain under 4 meV more in the first or 8 meV in the second, and that gain is counted. One that runs out of steps may have up to 50 meV left. The size correction (after Kumagai and Oba) uses a static permittivity of 20 to 23 by axis.", "Only its likeliest places were calculated, so a lower one may have been missed. Only the nearest neighbours are listed, so longer bonds may be left out.", "In our tests on nine oxides of Zn, Cd or main-group metals, DD-RSH-CAM's gap was always wider than the measured one, by 0.7 eV on average. So this gap may be too wide, and levels may lie nearer one edge or both than is given.", "The remaining notes are on the crystal's structure and ground state.", "r²SCAN puts Cu's and Ag's filled d levels too high, so such a compound's gap is typically 0.8 to 1.5 eV too narrow, and can close."], "caution": "Some of these results are doubtful; see the notes after them.", "values": {"host_band_gap_eV": 1.87, "stable_charges": null, "transition_levels": [{"charges": "+1/-1", "above_valence_band_eV": null, "below_conduction_band_eV": null}]}, "structure": {"cell": {"a": 6.041, "b": 6.302, "c": 9.595}, "sites": [["Ag", "4c", 0.0278, 0.2532, 0], ["Ag", "4c", 0.2467, 0.0011, 0.2569], ["Bi", "2a", 0, 0, 0.6459], ["Bi", "2b", 0, 0.5, 0.3554], ["O", "4c", 0.1085, 0.7139, 0.5075], ["O", "4c", 0.1738, 0.6844, 0.1968], ["O", "4c", 0.1969, 0.8214, 0.8186]], "relaxed_in": "r²SCAN", "starting_structure": "a measured one from the Crystallography Open Database"}, "ground_state": {"method": "r²SCAN", "program": "our DFT code", "energy_above_hull_meV_per_atom": 0, "magnetic_order": "none"}, "notes_on_the_results": {"notes": ["VASP then ran DD-RSH-CAM on two of the defect's structures and on the perfect cell, with the atoms held. Those are the states that were stable in r²SCAN or might become so, and the hybrid hasn't tested any other charge. The valence-band top is the perfect cell's highest level, moved by r²SCAN's step from its k-point to the true top, and the gap of 1.9 eV is DD-RSH-CAM's by our DFT code. These values leave out spin–orbit coupling, which narrows the ground state's gap by 0.04 eV. DD-RSH-CAM's share of exact exchange falls from 100% at short range to 12% at long range, which is the inverse of the crystal's electronic permittivity, and is half way between at 0.4 Å.", "As the Fermi level rises through the gap, the defect's charge seems to go from +1 to −1. (+1/−1) isn't settled: at a charge of 0, not every starting structure settled in the search for a distortion that traps its electron. Whatever that state's energy, the charges +1 and −1 cross 1.08 eV above the valence-band top and 0.80 eV below the conduction-band bottom, so the donor level is at least that deep. The charge of −1 may not be stable at all, since the state at a charge of 0 may lie lower.", "Counting from the valence-band top, the study from r²SCAN's energies, in HSE06's gap of 1.6 eV, has (+1/−1) unsettled at 0.95 eV. Not all of that study's levels are settled.", "At a charge of +1, it has 1 O at 0.99 Å. At a charge of −1, it has 1 O at 0.99 Å.", "At a charge of −1, DD-RSH-CAM leaves a force of 0.7 eV/Å, net of any in the perfect cell, on an atom, so that state might gain up to some tenths of an eV by relaxing.", "Not every starting structure settled in the search for a distortion that traps an electron at a charge of +1, so a lower state at a charge of 0 may have been missed."]}, "run_times": {"this_property": ["Our DFT code, r²SCAN DFPT permittivity and Born charges with their ground state (24 atoms, 72 k-points, further k-points of its own for the field's response): 84 s on 16 vCPUs (AMD EPYC).", "Our DFT code, RPA@r²SCAN dielectric matrix at one q-point with its ground state (24 atoms, 2 k-points, 1,524 empty bands, 150 eV screening cutoff): 56 s on 16 vCPUs (AMD EPYC).", "Our DFT code, DD-RSH-CAM single point (24 atoms, 54 k-points): 5.7 min on 16 vCPUs (AMD EPYC).", "Our DFT code, DD-RSH-CAM's screened stand-in single point with band energies (24 atoms, 54 k-points, bands at 4 k-points): 8.8 min on 16 vCPUs (AMD EPYC).", "Our DFT code, r²SCAN single point (24 atoms, 24 k-points): 17 s on 4 vCPUs (AMD EPYC).", "Our DFT code, HSE06 single point with band energies (24 atoms, 54 k-points, bands at 4 k-points): 5.7 min on 16 vCPUs (AMD EPYC).", "Our DFT code, r²SCAN single point with band energies (24 atoms, 75 k-points, bands at 4 k-points): 41 s on 4 vCPUs (AMD EPYC).", "Our DFT code, r²SCAN DFPT Γ-point phonons, permittivity and Born charges with their ground state (24 atoms, 72 k-points, further k-points of its own for the field's response): 3.7 min on 16 vCPUs (AMD EPYC).", "pydefect, finite-size charge corrections, 18 runs: 2 to 4 s each on 4 vCPUs (AMD EPYC), summing to 53 s.", "Its runs, timed or not, include those on the perfect crystal, and the semilocal search for the defect's structures."]}}